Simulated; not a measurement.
{"material": "amorphous SiO₂/largely crystalline HfO₂ with an oxide layer of 75% Pr and 25% Gd", "family": "dipole layers between amorphous silica and largely crystalline hafnia", "design": {"dopant": "Pr", "codopant": "Gd", "share": 25}, "added_cations_1e14_per_cm2": {"Gd": 1.81, "Pr": 5.44}, "method": "Learned potentials made this structure. NEP89 quenched the two films, and PET-MAD relaxed them, and then, with every mass set to 25 u, melted the middle of the stack at 5000 K, held it at 3200 K for 4.5 ps, cooled it to 1400 K in 9 ps and then to 100 K, and relaxed it. r²SCAN in VASP at 420 eV (PAW, Γ point, dipole correction) then relaxed it for up to 12 steps, towards 0.12 eV/Å. Atoms tagged 0 stayed where the potentials put them, and those tagged 2 moved as one body. A threshold shift is the vacuum step of a blank, which is the same stack with a layer of HfO₂, less this stack's. The learned potential is poor for open 4f shells, so it melted Y in place of Gd, and only the DFT relaxation tells the two apart. There Gd is trivalent, with its 4f electrons held in the core, so their levels are left out of the gap. The learned potential is poor for open 4f shells, so it melted La in place of Pr, and only the DFT relaxation tells the two apart. There Pr is trivalent, with its 4f electrons held in the core, so their levels are left out of the gap. Our DFT code has no PAW file of Eu, Gd or Yb with 4f in the core, so VASP calculated these cells. The undoped ones are our DFT code's.", "check_against_measurements": "This method missed its check: for six elements, differences between mean shifts were 0.32 V off, where 0.25 was allowed and predicting no change gives 0.44. That supports a large change's direction, and not its size. The other quantities are unchecked. Measured with Gd alone, in other stacks: about −0.35 V from a cap of unknown dose, though +0.11 V without the gate's silicon overlayer (Caraveo-Frescas et al., Applied Physics Letters, 2012). No measured shift was compared for Pr.", "limits": "There is no silicon channel, gate metal or fixed charge, and the layer was put at the interface by hand. The potentials have no explicit long-range electrostatics. PET-MAD's energies favour large dipoles more than r²SCAN's do, so it probably exaggerates differences between layers. The slab's free faces can set its gap. The melt's height is fixed by an assumed volume for each oxide, which the added thickness mostly repeats.", "note": "This is one small glass. Its step scatters from glass to glass by 0.6 to 1.2 V, depending on the layer, so only the mean of many is a prediction. A state's shares are of its weight inside VASP's PAW spheres, and another division would give other shares.", "caution": "Some of these results are doubtful; see the notes after them.", "zero_of_the_shifts": "The blank only adds HfO₂ to HfO₂, which should shift nothing, yet its vacuum step lies 0.26 ± 0.05 V from that of the stack with no layer, for an unknown cause. So the zero of these shifts is unsure by about that much, and those from the blank were mostly more negative than the measured ones.", "threshold_shift_of_all_cells_V": {"mean": -0.551, "standard_error": 0.065, "cells": 128, "mean_from_the_stack_with_no_layer": -0.287}, "r2SCAN": {"vacuum_step_hafnia_less_silica_eV": -1.498, "slab_gap_eV": 3.925, "highest_filled_state_shares": {"O": 0.93, "Si": 0.0, "Hf": 0.04, "Pr": 0.01, "Gd": 0.01}, "lowest_empty_state_shares": {"O": 0.14, "Si": 0.0, "Hf": 0.86, "Pr": 0.0, "Gd": 0.0}, "threshold_shift_V": -0.887, "largest_force_left_eV_per_angstrom": 0.112, "dopants": {"Gd": {"effective_coordination_number": 5.43, "oxygen_bond_angstrom": 2.259, "share_of_its_oxygens_on_Si": 0.18, "share_of_its_oxygens_on_Hf": 0.73}, "Pr": {"effective_coordination_number": 5.5, "oxygen_bond_angstrom": 2.4, "share_of_its_oxygens_on_Si": 0.41, "share_of_its_oxygens_on_Hf": 0.67}}, "Si_O_Si_bridges": 41, "oxygens_on_one_Si": 14, "O_O_bonds": 0}, "structure_from_the_learned_potentials": {"cell_angstrom": [10.5, 10.5, 30.0], "elements": "O Si Si Si O O O Si O O O Si Si O Si O Si Si Si O Si O O Si O O O Si Si O O O O O Si O O Si O O Si O O O O Si O O Si O O O O Si O Si O O O Si Si O O Si O O O O O O O O Hf O O Hf O O O O Hf O O Hf Hf O Hf O O O Hf O Hf O O O O O Hf O Hf O O O Hf O O Hf O O Hf Hf O O Hf O O O O Hf Hf O O O O Hf O Hf O O Hf O O O Hf O O O Hf O Hf O O Hf O O Pr Pr O O Pr O O O O Pr Gd Pr Pr Gd O O O O", "tags": "11100011111001000110111001011001110001011000001100101011000001110010000121212211121221122211111221212111221211112122221122111122221211222222112111111111111111111111", "positions_angstrom": [[2.561, 1.614, 10.642], [3.102, 3.047, 11.278], [6.4, 7.386, 9.412], [1.159, 3.825, 6.204], [6.919, 7.622, 6.22], [6.469, 1.469, 6.441], [10.086, 4.5, 10.213], [0.118, 3.564, 11.394], [9.67, 8.025, 11.417], [7.715, 9.593, 10.892], [1.715, 7.963, 11.052], [8.874, 3.632, 6.529], [10.361, 4.846, 8.705], [3.329, 3.021, 15.996], [3.841, 4.795, 6.008], [1.033, 4.197, 7.791], [7.846, 0.888, 7.118], [7.256, 0.528, 10.258], [4.536, 9.69, 10.19], [4.77, 3.497, 5.609], [8.822, 8.453, 14.347], [9.82, 3.742, 12.727], [2.08, 9.211, 13.478], [8.081, 8.376, 7.104], [1.217, 0.791, 8.441], [9.87, 7.264, 14.442], [1.856, 8.238, 7.622], [2.762, 8.426, 12.257], [1.15, 1.083, 10.058], [8.982, 2.022, 6.823], [10.392, 9.069, 9.073], [7.901, 8.538, 15.697], [5.24, 8.267, 10.063], [9.308, 10.021, 14.165], [2.26, 1.358, 7.338], [3.602, 4.779, 7.607], [3.718, 9.927, 8.831], [8.047, 8.145, 11.532], [2.317, 4.683, 5.415], [7.508, 1.657, 11.336], [1.88, 2.331, 15.764], [7.567, 8.204, 8.663], [1.594, 2.268, 6.189], [10.159, 4.002, 5.578], [4.715, 6.122, 5.686], [6.066, 3.047, 6.492], [1.736, 3.87, 11.629], [5.579, 0.421, 10.345], [0.318, 7.854, 8.097], [0.245, 6.421, 8.871], [0.742, 10.303, 11.027], [8.157, 9.908, 6.562], [0.037, 2.086, 10.663], [4.162, 3.597, 8.549], [1.032, 2.898, 14.513], [3.848, 6.31, 14.121], [7.372, 3.883, 5.968], [3.384, 2.216, 8.15], [7.768, 0.681, 8.704], [3.17, 9.232, 7.455], [5.41, 7.195, 6.696], [3.95, 3.847, 10.117], [7.252, 6.926, 10.74], [0.358, 8.759, 10.634], [5.585, 6.609, 8.211], [2.811, 0.039, 6.562], [3.716, 9.58, 11.566], [9.612, 7.793, 6.976], [8.996, 4.578, 7.852], [4.389, 8.449, 6.764], [5.712, 3.369, 8.064], [3.624, 7.091, 12.694], [4.202, 0.01, 24.156], [1.944, 8.36, 16.652], [5.675, 0.011, 22.771], [3.042, 10.334, 20.406], [2.91, 8.768, 24.528], [8.195, 7.01, 22.577], [1.778, 6.862, 18.816], [7.34, 1.754, 20.856], [0.904, 1.824, 18.921], [8.198, 3.51, 22.578], [6.958, 8.83, 20.854], [4.202, 3.511, 24.159], [6.786, 5.264, 23.062], [6.619, 7.066, 18.837], [8.305, 7.01, 20.268], [5.67, 7.012, 22.769], [0.103, 1.76, 24.579], [0.103, 8.762, 24.581], [6.132, 1.835, 18.983], [6.908, 5.285, 20.841], [8.358, 3.706, 20.532], [9.963, 0.431, 19.312], [9.443, 5.396, 20.672], [2.949, 0.012, 22.57], [5.35, 8.76, 24.584], [1.783, 8.765, 20.928], [9.454, 3.51, 24.159], [4.232, 5.483, 20.428], [1.536, 5.265, 23.057], [7.296, 0.012, 18.752], [9.471, 8.654, 20.492], [4.122, 8.504, 19.973], [1.54, 1.763, 23.056], [0.418, 7.014, 22.766], [9.375, 6.906, 18.553], [6.79, 1.761, 23.064], [9.939, 3.104, 19.509], [2.094, 1.752, 20.827], [5.818, 9.028, 19.067], [5.686, 5.125, 18.995], [5.674, 3.512, 22.772], [4.244, 6.1, 17.773], [1.539, 8.763, 23.054], [0.423, 0.012, 22.765], [0.101, 5.262, 24.581], [5.348, 5.262, 24.585], [7.211, 3.596, 18.913], [3.085, 3.717, 20.485], [9.452, 7.012, 24.158], [8.2, 0.005, 22.578], [1.731, 5.255, 20.962], [0.854, 5.388, 16.759], [4.742, 3.22, 19.459], [8.45, 10.367, 20.47], [2.947, 3.513, 22.574], [9.457, 0.009, 24.158], [8.161, 5.264, 24.532], [8.163, 1.763, 24.533], [2.522, 6.504, 16.774], [2.907, 5.267, 24.528], [4.195, 7.452, 15.255], [4.865, 0.392, 19.719], [6.788, 8.761, 23.062], [2.943, 7.021, 22.572], [0.422, 3.514, 22.766], [2.911, 1.764, 24.527], [4.199, 7.013, 24.157], [5.351, 1.761, 24.584], [2.881, 6.984, 20.458], [6.202, 4.724, 16.925], [8.161, 8.761, 24.535], [5.272, 3.5, 15.685], [7.736, 8.095, 13.112], [5.01, 5.212, 14.391], [0.206, 5.13, 14.46], [3.61, 9.704, 15.594], [6.509, 2.543, 14.51], [2.43, 5.8, 14.705], [0.337, 8.758, 18.43], [2.061, 0.781, 15.25], [5.546, 10.489, 14.331], [2.082, 0.088, 18.72], [1.996, 3.597, 18.896], [0.614, 0.7, 13.47], [5.807, 1.533, 12.741], [6.281, 6.954, 16.242], [7.143, 0.352, 15.802], [0.319, 5.157, 18.916], [4.031, 2.696, 12.507], [5.796, 1.863, 17.034], [5.515, 9.145, 17.102], [0.832, 2.157, 16.997]]}, "structure_after_r2SCAN": {"cell_angstrom": [10.5, 10.5, 30.0], "elements": "O Si Si Si O O O Si O O O Si Si O Si O Si Si Si O Si O O Si O O O Si Si O O O O O Si O O Si O O Si O O O O Si O O Si O O O O Si O Si O O O Si Si O O Si O O O O O O O O Hf O O Hf O O O O Hf O O Hf Hf O Hf O O O Hf O Hf O O O O O Hf O Hf O O O Hf O O Hf O O Hf Hf O O Hf O O O O Hf Hf O O O O Hf O Hf O O Hf O O O Hf O O O Hf O Hf O O Hf O O Pr Pr O O Pr O O O O Pr Gd Pr Pr Gd O O O O", "tags": "11100011111001000110111001011001110001011000001100101011000001110010000121212211121221122211111221212111221211112122221122111122221211222222112111111111111111111111", "positions_angstrom": [[2.542, 1.616, 10.64], [3.081, 3.046, 11.283], [6.402, 7.383, 9.415], [1.159, 3.825, 6.204], [6.919, 7.622, 6.22], [6.469, 1.469, 6.441], [10.083, 4.49, 10.203], [0.093, 3.583, 11.41], [9.654, 8.021, 11.417], [7.725, 9.596, 10.877], [1.704, 7.995, 11.068], [8.874, 3.632, 6.529], [10.361, 4.846, 8.705], [3.283, 3.083, 15.979], [3.841, 4.795, 6.008], [1.033, 4.197, 7.791], [7.846, 0.888, 7.118], [7.269, 0.535, 10.257], [4.552, 9.704, 10.181], [4.77, 3.497, 5.609], [8.723, 8.504, 14.382], [9.778, 3.818, 12.722], [2.079, 9.276, 13.475], [8.081, 8.376, 7.104], [1.217, 0.791, 8.441], [9.774, 7.316, 14.446], [1.856, 8.238, 7.622], [2.757, 8.482, 12.253], [1.126, 1.092, 10.067], [8.982, 2.022, 6.823], [10.392, 9.069, 9.073], [7.763, 8.58, 15.703], [5.252, 8.281, 10.058], [9.226, 10.081, 14.242], [2.26, 1.358, 7.338], [3.602, 4.779, 7.607], [3.718, 9.927, 8.831], [8.029, 8.151, 11.536], [2.317, 4.683, 5.415], [7.54, 1.659, 11.335], [1.822, 2.398, 15.768], [7.567, 8.204, 8.663], [1.594, 2.268, 6.189], [10.159, 4.002, 5.578], [4.715, 6.122, 5.686], [6.066, 3.047, 6.492], [1.714, 3.868, 11.633], [5.595, 0.432, 10.311], [0.318, 7.854, 8.097], [0.245, 6.421, 8.871], [0.694, 10.319, 11.043], [8.157, 9.908, 6.562], [0.021, 2.093, 10.699], [4.162, 3.597, 8.549], [0.94, 2.934, 14.527], [3.786, 6.355, 14.123], [7.372, 3.883, 5.968], [3.384, 2.216, 8.15], [7.768, 0.681, 8.704], [3.17, 9.232, 7.455], [5.41, 7.195, 6.696], [3.924, 3.842, 10.114], [7.245, 6.922, 10.749], [0.337, 8.769, 10.642], [5.585, 6.609, 8.211], [2.811, 0.039, 6.562], [3.716, 9.613, 11.548], [9.612, 7.793, 6.976], [8.996, 4.578, 7.852], [4.389, 8.449, 6.764], [5.712, 3.369, 8.064], [3.62, 7.15, 12.699], [4.148, 0.172, 24.147], [1.85, 8.464, 16.682], [5.621, 0.173, 22.762], [2.998, 10.483, 20.422], [2.856, 8.929, 24.52], [8.141, 7.171, 22.568], [1.75, 6.966, 18.814], [7.273, 1.894, 20.864], [0.846, 1.956, 18.955], [8.144, 3.672, 22.569], [6.879, 8.989, 20.85], [4.149, 3.672, 24.15], [6.733, 5.425, 23.054], [6.526, 7.206, 18.832], [8.23, 7.167, 20.259], [5.616, 7.173, 22.76], [0.05, 1.922, 24.57], [0.049, 8.923, 24.573], [6.059, 1.976, 19.016], [6.829, 5.435, 20.85], [8.286, 3.852, 20.538], [9.9, 0.551, 19.307], [9.342, 5.545, 20.669], [2.895, 0.173, 22.562], [5.296, 8.921, 24.575], [1.711, 8.916, 20.91], [9.401, 3.672, 24.15], [4.152, 5.635, 20.391], [1.482, 5.427, 23.048], [7.215, 0.145, 18.74], [9.378, 8.808, 20.541], [4.043, 8.653, 19.977], [1.486, 1.924, 23.047], [0.365, 7.176, 22.757], [9.313, 7.096, 18.587], [6.736, 1.922, 23.055], [9.87, 3.212, 19.567], [2.024, 1.902, 20.846], [5.737, 9.167, 19.082], [5.618, 5.253, 19.004], [5.621, 3.673, 22.763], [4.173, 6.2, 17.744], [1.485, 8.925, 23.046], [0.37, 0.174, 22.757], [0.047, 5.424, 24.573], [5.294, 5.424, 24.576], [7.14, 3.726, 18.935], [3.018, 3.873, 20.488], [9.398, 7.173, 24.15], [8.147, 0.166, 22.57], [1.672, 5.413, 20.976], [0.783, 5.493, 16.732], [4.682, 3.359, 19.494], [8.376, 10.514, 20.458], [2.893, 3.675, 22.566], [9.403, 0.17, 24.149], [8.107, 5.425, 24.524], [8.11, 1.925, 24.525], [2.435, 6.617, 16.763], [2.853, 5.429, 24.519], [4.064, 7.511, 15.269], [4.811, 0.529, 19.748], [6.734, 8.923, 23.053], [2.889, 7.182, 22.564], [0.368, 3.675, 22.758], [2.857, 1.926, 24.519], [4.146, 7.174, 24.148], [5.297, 1.922, 24.576], [2.821, 7.125, 20.466], [6.144, 4.817, 16.951], [8.107, 8.922, 24.526], [5.23, 3.558, 15.732], [7.68, 8.168, 13.108], [4.966, 5.285, 14.437], [0.159, 5.19, 14.452], [3.519, 9.757, 15.568], [6.474, 2.566, 14.592], [2.356, 5.849, 14.672], [0.358, 8.9, 18.566], [1.984, 0.845, 15.269], [5.425, 10.52, 14.34], [2.039, 0.247, 18.756], [1.935, 3.726, 18.919], [0.546, 0.719, 13.49], [5.823, 1.564, 12.767], [6.104, 7.046, 16.284], [6.986, 0.363, 15.869], [0.232, 5.285, 18.897], [4.008, 2.704, 12.517], [5.708, 1.976, 17.084], [5.387, 9.278, 17.123], [0.815, 2.271, 17.04]]}, "notes_on_the_results": {"known_limit": "Where our DFT code holds a lanthanide's 4f shell in the core, it uses pslibrary's PAW files with an added f projector. That projector was set by agreement with VASP, so a repeat in VASP isn't wholly independent. "}, "run_times": ["melt and quench of 2 cells with the learned potential PET-MAD, 64 runs (164 atoms): 1,934 to 5,823 s each on 4 vCPUs (AMD EPYC, Intel Xeon).", "r²SCAN relaxation in VASP, 128 runs (164 atoms): 898 to 4,539 s each on 16 vCPUs (AMD EPYC, Intel Xeon).", "HSE06 single point in VASP, 4 runs (164 atoms): 1,324 to 2,390 s each on 16 vCPUs (AMD EPYC, Intel Xeon)."]}